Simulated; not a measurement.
{"film": "amorphous In–Zn oxide (In:Zn = 5:1)", "defect": "an oxygen vacancy", "method": "Plane-wave PAW DFT in VASP 6.6.1, with the potentials In_d, Ga_d_GW, Zn, O and H, at 450 eV, in a periodic amorphous cell of about 72 metal atoms, made self-consistent at the one k-point (¼, ¼, ¼). Each run begins with a rough one in PBEsol, which in a charged cell gives a BRMIX warning, as it starts from neutral atoms. Every run is a single point at a structure that r²SCAN relaxed in our DFT code, in a cell that a learned potential had quenched. A defect's structure is a minimum from a search about one site. It needn't be the lowest there, nor its charge the stable one. The cell has one defect for about 100 O, and a uniform background cancels any charge. Its O are matched to the perfect film's by the least movement, which also names any vacant site, and a distance from the defect is from the nearest of that site and its H. r²SCAN and LAK are meta-GGAs, and HSE06 is a screened hybrid. A quadrupole coupling, as NMR sees it, is C_Q = eQV_zz/h, where V_zz is the largest principal value in size of the electric field gradient at the nucleus, with the atoms at rest and no spin. η is that tensor's asymmetry, from 0 to 1, and near 1 the sign of C_Q means little. Q is 2.85783 for ²H, −25.58 for ¹⁷O, 772 for ¹¹⁵In, 107 for ⁷¹Ga and 122 for ⁶⁷Zn, in mb (Pyykkö, Mol. Phys. 116, 1328, 2018), the last good to 8%. The cores are frozen, so their polarisation is left out. The atoms described are any H, any hydroxyl's O, the nearest metal to any H on metal and, where electrons are trapped, the nearby metal or pair of metals whose spheres gain most s electrons in r²SCAN. Beside an H, those must also match the metals that hold the electrons in our DFT code. If that leaves no O or no metal, the most changed one is added, which is that within 4 Å whose 1s level the defect moves most, up or down. In, Ga and Zn count as bonded to O within 2.65, 2.35 and 2.5 Å, and to H within 2.45, 2.2 and 2.25, and H to O within 1.3.", "film's_making": "The film is modelled by 7 cubic, periodic and stoichiometric cells of 174 atoms, with no surface and no hydrogen of their own. A learned potential cooled each from a melt, at 30 K/ps from 1,900 to 700 K, at no pressure. Most compositions were cooled more slowly, but those like this one then tend to crystallise. 1 more of this film's cells was dropped for beginning to crystallise. r²SCAN relaxed the cells to zero pressure, though a cube keeps a shear stress of about 1 GPa, and aged them: it put a vacancy (neutral, and +2) or a proton at each O, or a hydride beside each metal atom, relaxed, undid that and relaxed again, and kept any form that was over 0.04 eV lower with no O–O or metal–metal bond. A wider search can still find lower ones. A sputtered or ALD film isn't made so, and its structure may differ.", "known_errors": "Against PySCF's r²SCAN with all electrons in 11 small molecules, the gradients at In, Ga and Zn were on average 10 to 12% too small with the usual potentials, and 2 to 4% with semicore ones, which free the next s and p shells. With either they were about 4% too small at O, and 3% too large at H. In four cells of amorphous InGaZnO₄, semicore potentials raised In's by 10%, Ga's by 9% and Zn's by 4%. No value here is corrected for that. In five defects' cells with the usual potentials, a cutoff of 600 eV or four k-points moved an element's in r²SCAN by under 1% on average. No larger cell was tried, and no second code has repeated a film.", "lab_check": "Against seven measured couplings of Zn, Ga and O in crystalline oxides and hydroxides, r²SCAN's median miss was 20%, which misses our bar of 15%, LAK's 20% and HSE06's 18%. r²SCAN's were 20 to 26% too small at three Ga, 43% at the one Zn, and up to 17% too large at three O. With semicore potentials, which we tried afterwards, its median miss was 18%. We found none at In or H, or in a film.", "series": "Quadrupole couplings: oxygen vacancies in amorphous In–Zn oxide (In:Zn = 5:1)", "cell": {"name": "cell 6, site 158", "atoms_with_no_defect": "In60 Zn12 O102", "side_Å": 13.24, "film's_density_g/cm³": 6.63}, "charge": "0", "metals_about_the_vacant_site_in_the_perfect_film": "InZn2", "atoms_within_4_Å_of_the_defect_or_described_below,_by_their_numbers_in_this_cell,_xyz_in_Å": "the vacant site: 0.00 0.00 0.00; Zn 62: -1.42 0.00 -0.70; Zn 61: 0.66 -1.34 0.54; In 15: -0.25 1.19 1.39; O 130: 1.64 -1.91 -1.13; O 131: 1.22 1.78 -1.90; O 114: -0.64 -2.67 1.05; O 83: -2.05 1.67 -1.47; O 148: -1.91 -1.46 -1.85; O 129: 0.05 3.06 0.40; O 75: 1.93 1.68 1.79; In 54: 2.19 -0.25 -2.21; O 125: -0.61 -0.57 3.03; O 166: 2.39 -1.53 1.53; O 149: 3.26 0.58 -0.49; O 104: -2.45 1.79 1.72; O 139: -3.60 -0.10 -0.09; In 30: 2.50 2.59 -0.23; In 25: -0.50 3.28 -1.59; In 56: -1.91 -3.26 -0.55; In 49: 3.40 0.23 1.74", "about_this_form": ["In r²SCAN this form's highest filled level lies 0.3 to 0.7 eV under the conduction edge. "], "nuclei": [{"nucleus": "¹⁷O of atom 130", "is": "the most changed O within 4 Å", "neighbours_(and_how_many_O_each_metal_has)": "Zn at 2.01 Å (3 O), In at 2.05 Å (6 O), Zn at 2.09 Å (4 O), In at 2.18 Å (6 O)", "from_the_defect_Å": 2.76, "in_the_perfect_film": "Zn at 2.01 Å (4 O), In at 2.04 Å (6 O), Zn at 2.07 Å (4 O), In at 2.11 Å (6 O)", "moved_from_there_Å": 0.19, "in_the_perfect_film_in_r²SCAN": {"C_Q_MHz": -2.88, "η": 0.89}, "C_Q_MHz": {"r²SCAN": 2.97, "LAK": 2.76, "HSE06": 3.14}, "η": {"r²SCAN": 0.8, "LAK": 0.84, "HSE06": 0.8}}, {"nucleus": "¹¹⁵In of atom 15", "is": "a metal with a share of the trapped electrons", "neighbours": "O at 2.14, 2.22, 2.27, 2.30 and 2.43 Å; nearest metal Zn at 2.68 Å", "from_the_defect_Å": 1.85, "in_the_perfect_film": "O at 2.03, 2.12, 2.16, 2.23, 2.24 and 2.35 Å; nearest metal In at 3.07 Å", "moved_from_there_Å": 0.19, "s_electrons_gained_in_r²SCAN": 0.09, "in_the_perfect_film_in_r²SCAN": {"C_Q_MHz": -248, "η": 0.36}, "C_Q_MHz": {"r²SCAN": -250, "LAK": -263, "HSE06": -272}, "η": {"r²SCAN": 0.23, "LAK": 0.23, "HSE06": 0.26}}], "other_atoms_within_4_Å": {"columns": "the atom (and its neighbours), its distance from the defect in Å, C_Q in MHz in the perfect film in r²SCAN, the same here in r²SCAN, LAK and HSE06, and η here in r²SCAN", "rows": ["Zn 62 (3 O, was 4 O) 1.59 39.0 29.4 30.7 30.5 0.22", "Zn 61 (3 O, was 4 O) 1.59 18.6 -16.0 -15.7 -15.9 0.18", "O 131 (In4) 2.87 1.86 -1.49 -1.43 -1.60 0.88", "O 114 (In3Zn) 2.94 -1.83 2.07 1.94 2.14 0.53", "O 83 (In3Zn) 3.03 0.72 1.27 1.18 1.34 0.92", "O 148 (In3Zn) 3.04 -2.37 -2.61 -2.47 -2.69 0.42", "O 129 (In4) 3.09 3.20 3.58 3.29 3.76 0.25", "O 75 (In4) 3.12 -2.17 -1.57 1.45 -1.76 0.99", "In 54 (6 O) 3.12 -293 -262 -260 -275 0.59", "O 125 (In4) 3.14 -1.84 1.57 1.57 1.62 0.98", "O 166 (InZn3) 3.23 2.84 3.03 2.89 3.11 0.33", "O 149 (In4) 3.35 2.53 2.41 2.23 2.60 0.67", "O 104 (In4) 3.49 2.79 2.93 2.74 3.11 0.69", "O 139 (In3Zn) 3.60 2.86 2.40 2.18 2.66 0.41", "In 30 (7 O) 3.60 -272 -259 -259 -273 0.29", "In 25 (6 O) 3.67 -291 -316 -313 -333 0.37", "In 56 (6 O) 3.82 -233 -231 -229 -243 0.83", "In 49 (5 O) 3.83 150 150 149 159 0.92"]}, "run_times": ["r²SCAN ground state, with core levels and field gradients, in VASP, 2 runs (173 to 174 atoms): 526 to 717 s each on 16 vCPUs (AMD EPYC).", "LAK ground state, with core levels and field gradients, in VASP (173 atoms): 566 s on 16 vCPUs (AMD EPYC).", "HSE06 ground state, with core levels and field gradients, in VASP (173 atoms): 2,674 s on 16 vCPUs (AMD EPYC)."]}